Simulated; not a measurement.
{"material": "monolayer α-In₂Se₃ (tetrahedral In down) on Al(100)", "family": "contacts to monolayer semiconductors", "design": {"channel": "tetra-down-In2Se3", "contact": "Al", "face": "(100)"}, "system": "monolayer α-In₂Se₃ (tetrahedral In down) on Al(100)", "channel": "α-In₂Se₃ (tetrahedral In down)", "contact": "Al", "contact_structure": "fcc", "contact_face": "(100)", "method": "One unstrained sheet on a slab of the contact, relaxed in r²SCAN+rVV10 by our DFT code, with 0.1 eV of Gaussian smearing, from a structure that the learned potential PET-MAD had chosen and relaxed. The free sheet's HSE06 band edges, with spin–orbit shifts from r²SCAN in VASP, are placed by the electrostatic potential at the sheet's innermost atoms. The values are the cells' weighted mean.", "check_against_measurements": {"summary": "Against published spectra of 18 monolayers on clean conductors (such as those of Bruix et al.), hole barriers were 0.20 eV off (root mean square, and 0.64 at worst), and the change from one channel to another 0.13 eV off, while three monolayer transistors' electron barriers (Xing et al. and Liu et al.) were 0.16 to 0.63 eV under the calculated ones. The change from one contact to another is much less sure: in those spectra it was 0.23 eV off, no better than predicting no change (0.20), and in devices, mostly of thicker flakes that were calculated as one sheet, it was 0.34 eV off against 0.42, a gain that rests on one laboratory's series, with only 5 of 14 large calculated changes measured at half their size or more. One more measured contact gave no result, as its relaxation didn't settle. A later comparison, with one spectrum each of MoSSe, WSSe, PtTe₂, phosphorene, arsenene and PbI₂ (such as that of Sakano et al.), was worse: their hole barriers were 0.38 eV off (0.73 for phosphorene), and a change of channel 0.41 eV, against 0.73 for predicting none. Beyond those, only the dichalcogenides of Mo and W, PtSe₂, InSe and GaSe were compared. The other properties, the metallic compounds and most of the other contacts weren't.", "properties": {"electron barrier": {"bar": "missed, with an error of 0.23 eV in a change of contact in spectra, against 0.20 for predicting no change, though it met the bar in devices and, over all the spectra, for a change of channel", "least_change_taken_as_resolved": "0.45 eV"}, "hole barrier": {"bar": "missed, with an error of 0.23 eV in a change of contact in spectra, against 0.20 for predicting no change, though it met the bar in devices and, over all the spectra, for a change of channel", "least_change_taken_as_resolved": "0.45 eV"}}, "failed": {"a barrier's change between two contacts, against spectra": "an error in a change of 0.23 eV, against a bar of 0.40 and 0.20 for predicting no change, though it beat that against devices"}}, "limits": "This is an ideal, clean and static contact to an undoped sheet, unlike a metal that is evaporated straight onto one. The free sheet's edges are moved rigidly, which leaves out the contact's screening of the gap and the mixing of their states. Barriers read from transistors can be far lower. Only pure Fe, Co and Ni have spin, and no charge density wave is looked for, though a contact's free top layer can relax into one. The sheet can shift one thin slab's work function by up to about 0.3 eV.", "notes": ["its edges are moved with the potential at its middle, so once carriers enter a band that lies on one side, the barriers can be off by about 0.3 eV"], "definitions": "The electron barrier is the sheet's conduction edge less the Fermi level, and the hole barrier the Fermi level less its valence edge. The spacing is between the two facing planes of atoms. The work of separation parts the two without letting either relax.", "free_sheet": {"structure": "α", "lattice_A": [4.028, 4.028], "ionisation_energy_eV": 5.498, "electron_affinity_eV": 3.96}, "values": {"electron_barrier_eV": 0.336, "hole_barrier_eV": 1.201, "work_function_of_slab_underside_eV": 4.362, "vacuum_level_change_on_adding_sheet_eV": 1.307, "rigid_work_of_separation_J_per_m2": 0.287, "spacing_between_outer_planes_A": 3.413}, "cells": [{"contact_thickness": "5 planes", "contact_strains": [0.0098, -0.0283], "area_A2": 70.25, "weight": 0.5, "values": {"electron_barrier_eV": 0.361, "hole_barrier_eV": 1.177, "work_function_of_slab_underside_eV": 4.402, "vacuum_level_change_on_adding_sheet_eV": 1.292, "rigid_work_of_separation_J_per_m2": 0.283, "spacing_between_outer_planes_A": 3.425}, "largest_force_eV_per_A": 0.006, "structure_from_learned_potential": {"cell_A": [[4.028, 0.0, 0.0], [-2.014, 17.441, 0.0], [0.0, 0.0, 32.206]], "symbols": ["Se", "In", "Se", "In", "Se", "Se", "In", "Se", "In", "Se", "Se", "In", "Se", "In", "Se", "Se", "In", "Se", "In", "Se", "Se", "In", "Se", "In", "Se", "Al", "Al", "Al", "Al", "Al", "Al", "Al", "Al", "Al", "Al", "Al", "Al", "Al", "Al", "Al", "Al", "Al", "Al", "Al", "Al", "Al", "Al", "Al", "Al", "Al", "Al", "Al", "Al", "Al", "Al", "Al", "Al", "Al", "Al", "Al", "Al", "Al", "Al", "Al", "Al", "Al", "Al", "Al", "Al", "Al"], "positions_A": [[2.047, 17.118, 18.41], [2.045, 19.438, 19.701], [2.052, 19.435, 22.207], [4.063, 18.27, 23.907], [2.05, 17.104, 25.204], [4.061, 20.587, 18.424], [4.061, 22.919, 19.695], [4.065, 22.926, 22.203], [6.077, 21.756, 23.905], [4.063, 20.595, 25.206], [2.049, 24.086, 18.416], [2.045, 26.404, 19.69], [2.052, 26.418, 22.197], [4.063, 25.245, 23.9], [2.05, 24.084, 25.2], [4.061, 27.57, 18.409], [4.06, 29.899, 19.703], [4.065, 29.897, 22.211], [6.076, 28.733, 23.91], [4.063, 27.566, 25.205], [2.049, 31.052, 18.428], [2.045, 33.379, 19.688], [2.051, 33.396, 22.198], [4.063, 32.221, 23.903], [2.05, 31.061, 25.206], [2.016, 1.924, 15.224], [0.003, 0.004, 15.299], [2.016, 5.811, 15.181], [0.002, 3.879, 15.189], [2.016, 9.685, 15.292], [0.002, 7.765, 15.228], [2.016, 13.566, 15.195], [0.002, 11.622, 15.188], [0.002, 15.51, 15.178], [0.0, 1.938, 13.162], [0.0, 17.441, 13.162], [0.0, 5.814, 13.162], [2.014, 3.876, 13.162], [0.0, 9.69, 13.162], [2.014, 7.752, 13.162], [0.0, 13.565, 13.162], [2.014, 11.627, 13.162], [2.014, 15.503, 13.162], [2.014, 1.938, 11.112], [0.0, 0.0, 11.112], [2.014, 5.814, 11.112], [0.0, 3.876, 11.112], [2.014, 9.69, 11.112], [0.0, 7.752, 11.112], [2.014, 13.565, 11.112], [0.0, 11.627, 11.112], [0.0, 15.503, 11.112], [0.0, 1.938, 9.052], [0.0, 17.441, 9.052], [0.0, 5.814, 9.052], [2.014, 3.876, 9.052], [0.0, 9.69, 9.052], [2.014, 7.752, 9.052], [0.0, 13.565, 9.052], [2.014, 11.627, 9.052], [2.014, 15.503, 9.052], [2.014, 1.938, 7.0], [-2.014, 17.441, 7.0], [2.014, 5.814, 7.0], [0.0, 3.876, 7.0], [2.014, 9.69, 7.0], [0.0, 7.752, 7.0], [2.014, 13.565, 7.0], [0.0, 11.627, 7.0], [0.0, 15.503, 7.0]]}, "structure_after_dft": {"cell_A": [[4.028, 0.0, 0.0], [-2.014, 17.441, 0.0], [0.0, 0.0, 32.206]], "symbols": ["Se", "In", "Se", "In", "Se", "Se", "In", "Se", "In", "Se", "Se", "In", "Se", "In", "Se", "Se", "In", "Se", "In", "Se", "Se", "In", "Se", "In", "Se", "Al", "Al", "Al", "Al", "Al", "Al", "Al", "Al", "Al", "Al", "Al", "Al", "Al", "Al", "Al", "Al", "Al", "Al", "Al", "Al", "Al", "Al", "Al", "Al", "Al", "Al", "Al", "Al", "Al", "Al", "Al", "Al", "Al", "Al", "Al", "Al", "Al", "Al", "Al", "Al", "Al", "Al", "Al", "Al", "Al"], "positions_A": [[2.045, 17.1, 18.551], [2.044, 19.425, 19.805], [2.048, 19.438, 22.314], [4.063, 18.277, 23.994], [2.049, 17.112, 25.304], [4.058, 20.585, 18.553], [4.059, 22.909, 19.81], [4.062, 22.924, 22.319], [6.077, 21.765, 24.001], [4.063, 20.6, 25.312], [2.045, 24.07, 18.555], [2.044, 26.394, 19.802], [2.048, 26.413, 22.311], [4.063, 25.253, 23.995], [2.049, 24.092, 25.31], [4.058, 27.56, 18.551], [4.059, 29.89, 19.802], [4.062, 29.9, 22.312], [6.076, 28.741, 23.994], [4.062, 27.578, 25.306], [2.045, 31.048, 18.547], [2.045, 33.368, 19.799], [2.048, 33.391, 22.308], [4.063, 32.228, 23.991], [2.049, 31.067, 25.305], [2.012, 1.93, 15.125], [-0.002, 0.003, 15.142], [2.014, 5.81, 15.119], [0.0, 3.88, 15.124], [2.012, 9.685, 15.14], [-0.001, 7.759, 15.126], [2.014, 13.565, 15.125], [-0.001, 11.626, 15.12], [-0.001, 15.505, 15.116], [0.0, 1.938, 13.082], [0.0, 17.441, 13.082], [0.0, 5.814, 13.082], [2.014, 3.876, 13.082], [0.0, 9.69, 13.082], [2.014, 7.752, 13.082], [0.0, 13.565, 13.082], [2.014, 11.627, 13.082], [2.014, 15.503, 13.082], [2.014, 1.938, 11.042], [0.0, 0.0, 11.042], [2.014, 5.814, 11.042], [0.0, 3.876, 11.042], [2.014, 9.69, 11.042], [0.0, 7.752, 11.042], [2.014, 13.565, 11.042], [0.0, 11.627, 11.042], [0.0, 15.503, 11.042], [0.0, 1.938, 9.004], [0.0, 17.441, 9.004], [0.0, 5.814, 9.004], [2.014, 3.876, 9.004], [0.0, 9.69, 9.004], [2.014, 7.752, 9.004], [0.0, 13.565, 9.004], [2.014, 11.627, 9.004], [2.014, 15.503, 9.004], [2.014, 1.938, 6.965], [-2.014, 17.441, 6.965], [2.014, 5.814, 6.965], [0.0, 3.876, 6.965], [2.014, 9.69, 6.965], [0.0, 7.752, 6.965], [2.014, 13.565, 6.965], [0.0, 11.627, 6.965], [0.0, 15.503, 6.965]]}}, {"contact_thickness": "6 planes", "contact_strains": [0.0098, -0.0283], "area_A2": 70.25, "weight": 0.5, "values": {"electron_barrier_eV": 0.312, "hole_barrier_eV": 1.226, "work_function_of_slab_underside_eV": 4.323, "vacuum_level_change_on_adding_sheet_eV": 1.322, "rigid_work_of_separation_J_per_m2": 0.291, "spacing_between_outer_planes_A": 3.4}, "largest_force_eV_per_A": 0.002, "structure_from_learned_potential": {"cell_A": [[4.028, 0.0, 0.0], [-2.014, 17.441, 0.0], [0.0, 0.0, 34.201]], "symbols": ["Se", "In", "Se", "In", "Se", "Se", "In", "Se", "In", "Se", "Se", "In", "Se", "In", "Se", "Se", "In", "Se", "In", "Se", "Se", "In", "Se", "In", "Se", "Al", "Al", "Al", "Al", "Al", "Al", "Al", "Al", "Al", "Al", "Al", "Al", "Al", "Al", "Al", "Al", "Al", "Al", "Al", "Al", "Al", "Al", "Al", "Al", "Al", "Al", "Al", "Al", "Al", "Al", "Al", "Al", "Al", "Al", "Al", "Al", "Al", "Al", "Al", "Al", "Al", "Al", "Al", "Al", "Al", "Al", "Al", "Al", "Al", "Al", "Al", "Al", "Al", "Al"], "positions_A": [[2.047, 17.121, 20.404], [2.046, 19.442, 21.698], [2.053, 19.437, 24.202], [4.065, 18.272, 25.901], [2.052, 17.106, 27.197], [4.062, 20.59, 20.418], [4.062, 22.922, 21.69], [4.067, 22.928, 24.197], [6.079, 21.759, 25.901], [4.066, 20.597, 27.2], [2.05, 24.088, 20.41], [2.046, 26.406, 21.684], [2.054, 26.421, 24.19], [4.066, 25.247, 25.892], [2.052, 24.087, 27.194], [4.062, 27.574, 20.404], [4.061, 29.902, 21.699], [4.067, 29.899, 24.207], [6.079, 28.737, 25.906], [4.065, 27.569, 27.199], [2.05, 31.053, 20.421], [2.046, 33.38, 21.68], [2.053, 33.399, 24.189], [4.065, 32.224, 25.895], [2.052, 31.065, 27.198], [2.016, 1.924, 17.233], [0.004, 0.004, 17.31], [2.016, 5.809, 17.189], [0.002, 3.88, 17.196], [2.016, 9.685, 17.302], [0.002, 7.764, 17.237], [2.017, 13.566, 17.204], [0.003, 11.622, 17.194], [0.003, 15.509, 17.186], [0.0, 1.938, 15.171], [0.0, 17.441, 15.171], [0.0, 5.814, 15.171], [2.014, 3.876, 15.171], [0.0, 9.69, 15.171], [2.014, 7.752, 15.171], [0.0, 13.565, 15.171], [2.014, 11.627, 15.171], [2.014, 15.503, 15.171], [2.014, 1.938, 13.138], [0.0, 0.0, 13.138], [2.014, 5.814, 13.138], [0.0, 3.876, 13.138], [2.014, 9.69, 13.138], [0.0, 7.752, 13.138], [2.014, 13.565, 13.138], [0.0, 11.627, 13.138], [0.0, 15.503, 13.138], [0.0, 1.938, 11.091], [0.0, 17.441, 11.091], [0.0, 5.814, 11.091], [2.014, 3.876, 11.091], [0.0, 9.69, 11.091], [2.014, 7.752, 11.091], [0.0, 13.565, 11.091], [2.014, 11.627, 11.091], [2.014, 15.503, 11.091], [2.014, 1.938, 9.05], [-2.014, 17.441, 9.05], [2.014, 5.814, 9.05], [0.0, 3.876, 9.05], [2.014, 9.69, 9.05], [0.0, 7.752, 9.05], [2.014, 13.565, 9.05], [0.0, 11.627, 9.05], [0.0, 15.503, 9.05], [0.0, 1.938, 7.0], [2.014, 0.0, 7.0], [0.0, 5.814, 7.0], [2.014, 3.876, 7.0], [0.0, 9.69, 7.0], [2.014, 7.752, 7.0], [0.0, 13.565, 7.0], [2.014, 11.627, 7.0], [2.014, 15.503, 7.0]]}, "structure_after_dft": {"cell_A": [[4.028, 0.0, 0.0], [-2.014, 17.441, 0.0], [0.0, 0.0, 34.201]], "symbols": ["Se", "In", "Se", "In", "Se", "Se", "In", "Se", "In", "Se", "Se", "In", "Se", "In", "Se", "Se", "In", "Se", "In", "Se", "Se", "In", "Se", "In", "Se", "Al", "Al", "Al", "Al", "Al", "Al", "Al", "Al", "Al", "Al", "Al", "Al", "Al", "Al", "Al", "Al", "Al", "Al", "Al", "Al", "Al", "Al", "Al", "Al", "Al", "Al", "Al", "Al", "Al", "Al", "Al", "Al", "Al", "Al", "Al", "Al", "Al", "Al", "Al", "Al", "Al", "Al", "Al", "Al", "Al", "Al", "Al", "Al", "Al", "Al", "Al", "Al", "Al", "Al"], "positions_A": [[2.048, 17.107, 20.524], [2.048, 19.431, 21.781], [2.047, 19.439, 24.29], [4.061, 18.277, 25.97], [2.048, 17.112, 27.28], [4.062, 20.591, 20.529], [4.062, 22.915, 21.786], [4.061, 22.925, 24.295], [6.075, 21.765, 25.978], [4.061, 20.6, 27.288], [2.049, 24.077, 20.53], [2.048, 26.4, 21.777], [2.047, 26.414, 24.286], [4.062, 25.252, 25.971], [2.048, 24.092, 27.287], [4.062, 27.566, 20.525], [4.062, 29.896, 21.778], [4.061, 29.9, 24.288], [6.075, 28.741, 25.97], [4.061, 27.578, 27.282], [2.048, 31.053, 20.523], [2.048, 33.376, 21.774], [2.047, 33.392, 24.283], [4.061, 32.228, 25.966], [2.048, 31.067, 27.281], [2.014, 1.928, 17.126], [-0.0, 0.004, 17.148], [2.015, 5.812, 17.114], [0.001, 3.879, 17.12], [2.014, 9.684, 17.146], [-0.0, 7.762, 17.128], [2.015, 13.566, 17.12], [0.001, 11.625, 17.118], [0.0, 15.507, 17.114], [0.0, 1.938, 15.099], [0.0, 17.441, 15.099], [0.0, 5.814, 15.099], [2.014, 3.876, 15.099], [0.0, 9.69, 15.099], [2.014, 7.752, 15.099], [0.0, 13.565, 15.099], [2.014, 11.627, 15.099], [2.014, 15.503, 15.099], [2.014, 1.938, 13.074], [0.0, 0.0, 13.074], [2.014, 5.814, 13.074], [0.0, 3.876, 13.074], [2.014, 9.69, 13.074], [0.0, 7.752, 13.074], [2.014, 13.565, 13.074], [0.0, 11.627, 13.074], [0.0, 15.503, 13.074], [0.0, 1.938, 11.056], [0.0, 17.441, 11.056], [0.0, 5.814, 11.056], [2.014, 3.876, 11.056], [0.0, 9.69, 11.056], [2.014, 7.752, 11.056], [0.0, 13.565, 11.056], [2.014, 11.627, 11.056], [2.014, 15.503, 11.056], [2.014, 1.938, 9.035], [-2.014, 17.441, 9.035], [2.014, 5.814, 9.035], [0.0, 3.876, 9.035], [2.014, 9.69, 9.035], [0.0, 7.752, 9.035], [2.014, 13.565, 9.035], [0.0, 11.627, 9.035], [0.0, 15.503, 9.035], [0.0, 1.938, 7.014], [2.014, 0.0, 7.014], [0.0, 5.814, 7.014], [2.014, 3.876, 7.014], [0.0, 9.69, 7.014], [2.014, 7.752, 7.014], [0.0, 13.565, 7.014], [2.014, 11.627, 7.014], [2.014, 15.503, 7.014]]}}], "notes_on_the_results": {"notes": ["the sheet is polar, so its ionisation energy and affinity are those of the side that faces the contact; on the free sheet's far side the vacuum level differs from that side's by +1.36 eV, in r²SCAN"]}, "run_times": ["starting structure from the learned potential PET-MAD, 2 runs (70 to 79 atoms): 39 to 45 s each on 16 vCPUs (AMD EPYC).", "r²SCAN+rVV10 relaxation in our DFT code, 2 runs (70 to 79 atoms): 353 to 1,065 s each on 16 vCPUs (AMD EPYC, Intel Xeon).", "r²SCAN+rVV10 single point in our DFT code, 2 runs (70 to 79 atoms): 75 to 107 s each on 60 vCPUs (AMD EPYC).", "r²SCAN+rVV10 single points on the whole and its two parts in our DFT code, 2 runs (70 to 79 atoms): 183 to 399 s each on 16 vCPUs (AMD EPYC, Intel Xeon)."]}